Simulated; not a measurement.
{"formula": "Ni2SbTe", "space_group": "P-6m2", "property": "Mössbauer parameters", "of": {"nucleus": "121Sb"}, "method": {"name": "r²SCAN", "program": "dft", "known_error": "In our tests its isomer shifts missed 16 measured ones by 0.5 mm/s on average, and its quadrupole couplings missed 83 measured ones of various elements, three of them Sb's, by 10% in the median."}, "notes": ["The parameters are for atoms at rest. Velocities are for the γ ray of 37.13 keV. The coupling is eQVzz, for the ground level's tabulated quadrupole moment Q of −543 mb (Stone, IAEA, INDC(NDS)-0833, 2021).", "The isomer shift is against InSb, from the density at the nucleus by a straight line that is fitted to the measured shifts of 16 sites. In our tests that line put InSb itself at +0.47 mm/s, and not at zero. How well it ranks similar crystals hasn't been tested.", "Spin–orbit coupling is left out, which can move the gradients at and beside Sb and Te. In our tests it moved some heavy elements' by next to nothing, and Bi's in Bi₂Se₃ by over half."], "values": {"sites": {"Sb": {"isomer_shift_mm_per_s": -0.51, "quadrupole_coupling_mm_per_s": -4.61, "Vzz_1e21_V_per_m2": 10.5, "asymmetry": 0, "Vzz_axis": "along c"}}}, "structure": {"cell": {"a": 3.966, "c": 5.201}, "sites": [["Ni", "2g", 0, 0, 0.2464], ["Sb", "1c", "1/3", "2/3", 0], ["Te", "1f", "2/3", "1/3", 0.5]], "relaxed_in": "r²SCAN", "starting_structure": "a calculated one from the Materials Project"}, "ground_state": {"method": "r²SCAN", "program": "dft", "energy_above_hull_meV_per_atom": 42, "magnetic_order": "none"}, "notes_on_the_results": {"notes": ["By Löwdin's projections, Sb's valence shell holds 1.77 s and 3.45 p electrons, of which the p orbital along the axis of Vzz holds 1.10 electrons, and the two across it 1.17 each on average. These counts move charge from anions to cations, so they compare only between sites with like neighbours, and to about 0.03 electron. In our tests an imbalance of under 0.2 electron followed the gradient poorly. In a few test crystals an s electron was worth about −19 mm/s of shift, and a p electron +1."]}, "run_times": {"this_property": ["r²SCAN single point with electric field gradients (4 atoms, 17,248 k-points): 26 s on 16 vCPUs (Intel Xeon).", "r²SCAN single point with electric field gradients (4 atoms, 7,056 k-points): 64 s on 4 vCPUs (Intel Xeon).", "r²SCAN single point (4 atoms, 3,757 k-points): 44 s on 4 vCPUs (Intel Xeon).", "Together these used 14 vCPU-minutes."]}}